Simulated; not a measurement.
{"formula": "Cs2ScI5", "space_group": "I4mm", "property": "relaxed structure and formation energy", "method": {"name": "r²SCAN+rVV10", "program": "our DFT code"}, "notes": ["A learned potential took the relaxation's first steps, and DFT finished it. No distortion of lower symmetry was looked for, except any that an order of spins or orbitals brings, so the crystal may be unstable against one.", "The values with spin–orbit coupling rest on a further run, with no atom moved. All the others leave it out. In our tests on six compounds, our DFT code and VASP differed by 0.01 eV per atom on average in the coupling's effect on the formation energy.", "The hull is built from a list of measured and predicted phases of these elements, in the same method. Most of those were relaxed by a learned potential and then loosely by DFT, which in a few left the potential's cell as it was.", "In our tests the cohesive energies of 22 transition metals missed by 0.4 eV per atom on average, and a compound carries its elements' errors in proportion.", "A label such as I1 counts that element's sites, in the structure's order.", "The formation energy is relative to bcc Cs, hcp Sc (ferromagnetic in r²SCAN+rVV10, unlike the real metal; the moments lower that metal by about 40 meV per Sc atom) and solid I₂.", "Our list of phases has no other structure of this formula, so none was compared.", "The gap of a halide in r²SCAN+rVV10 is typically 25 to 35% too narrow, by our tests.", "With spin–orbit coupling a gap in r²SCAN+rVV10 is usually too narrow, so it needn't be nearer the real one than the gap without."], "structure": {"cell": {"a": 8.562, "c": 10.701}, "sites": [["Cs", "4b", 0, 0.5, 0], ["Sc", "2a", 0, 0, 0.207], ["I", "2a", 0, 0, 0.9573], ["I", "8c", 0.2316, 0.2316, 0.2534]], "relaxed_in": "r²SCAN+rVV10", "before_relaxation": {"source": "a calculated one from the Alexandria database", "space_group": "I4mm", "cell": {"a": 8.822, "c": 11.016}, "sites": [["Cs", "4b", 0, 0.5, 0], ["Sc", "2a", 0, 0, 0.2034], ["I", "2a", 0, 0, 0.9586], ["I", "8c", 0.2253, 0.2253, 0.2545]]}}, "values": {"formation_energy_eV_per_atom": -1.592, "energy_above_hull_meV_per_atom": 66, "cohesive_energy_eV_per_atom": 3.22, "band_gap_eV": 2.89, "gap_is_direct": true, "least_direct_gap_eV": 2.89, "density_g_per_cm3": 4.0, "volume_Å3_per_atom": 49.03, "magnetic_order": "none", "formation_energy_with_spin_orbit_eV_per_atom": -1.577, "band_gap_with_spin_orbit_eV": 2.65, "least_direct_gap_with_spin_orbit_eV": 2.65, "dimensions_of_bonding": 3, "is_polar": true, "nearest_neighbours_Å": {"Sc–I": 2.67, "Cs–I": 4.02}, "neighbours": {"Cs": "10 I (4 at 4.02, 4 at 4.07 and 2 at 4.31 Å)", "Sc": "5 I (1 at 2.67 and 4 at 2.85 Å) [ScI₅ square pyramid]", "I1": "1 Sc at 2.67 Å and 4 Cs at 4.31 Å", "I2": "1 Sc at 2.85 Å and 4 Cs (2 at 4.02 and 2 at 4.07 Å)"}, "lowest_mixture_of_other_formulas": [{"formula": "Cs3Sc2I9", "space_group": "P6_3/mmc", "share_of_atoms": 0.583, "formation_energy_eV_per_atom": -1.636, "structure_is_from": "the Materials Project"}, {"formula": "Cs3ScI6", "space_group": "P4_2/m", "share_of_atoms": 0.417, "formation_energy_eV_per_atom": -1.688, "structure_is_by_analogy": true}], "energy_above_that_mixture_meV_per_atom": 66}, "notes_on_the_results": {"notes": ["No moments survive from a start with parallel spins.", "The band gap is direct, at Γ. The conduction bands are as low at the zone-boundary point k = (0, 0, 1), to within 0.01 eV. Here k is in the reciprocal axes of the conventional cell."], "on_the_method": {"known_error": "On compounds with a large volume per atom in our tests, it missed measured formation enthalpies by 0.06 eV per atom and volumes by 1.7% on average. Its competing phases and elements may have used any of our builds. Put on one zero, their energies agreed within 0.13 meV per atom in nine of ten, but about one magnetic run in fifty ended in another state."}}, "run_times": {"relaxation_and_ground_state": ["The learned potential PET-MAD, first guess at the structure, which DFT may not use (8 atoms): 9 s on 4 vCPUs (Intel Xeon).", "Our DFT code, r²SCAN+rVV10 single point, 2 runs (8 atoms): 12 s (16 k-points) and 22 s (3×3×3 k-mesh, spin-polarised) on 4 vCPUs (Intel Xeon).", "Our DFT code, r²SCAN+rVV10 relaxation (8 atoms, 3×3×3 k-mesh, 6 steps): 28 s on 4 vCPUs (Intel Xeon).", "Our DFT code, r²SCAN+rVV10 relaxation (8 atoms, 5×5×5 k-mesh, 4 steps): 14 s on 16 vCPUs (Intel Xeon).", "Our DFT code, r²SCAN+rVV10 single point with band energies, 2 runs (8 atoms, 3×3×3 k-mesh): 19 s (bands at 11 k-points) and 27 s (bands at 37 k-points) on 4 vCPUs (Intel Xeon).", "Our DFT code, r²SCAN+rVV10+SOC single point with band energies, 2 runs (8 atoms, 16 k-points): 13 s (with a search for the band edges over many further k-points) and 14 s (bands at 10 k-points) on 16 vCPUs (Intel Xeon).", "Together these used 19 vCPU-minutes."]}}